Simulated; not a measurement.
{"what": "The least recoil energy that knocks Cl off a surface, as in sputtering and in the ion step of plasma atomic layer etching", "surface": "bare W(110), then modified (added Cl: 12 in the cell, or 14.2 per nm²)", "kick": "It's given to the Cl atom, along the outward normal.", "series": "Other records change the material, its ending, the modifier, its coverage, the kicked atoms or the angle.", "method": "Born–Oppenheimer molecular dynamics in plane-wave PAW DFT, with r²SCAN in VASP, a cutoff of 400 eV and no dipole correction. It has a shifted 2×2 mesh, Gaussian smearing of 0.2 eV, whose free energy it follows, and the PAW files Cl and W.", "search": "The kicked atoms are given one common velocity, and the rest start still, at 0 K. Velocity Verlet moves them on VASP's forces, with no thermostat and a time step that keeps each move under about 0.1 Å. As bonds stretch, the electrons are solved again from spin-polarised starts, and a lower state is taken. A trial near the threshold then goes back to about where that state became the lower. The energy that it still gains is added to the outward motion of the kicked atoms and their ligands. A trial ends once the leading atom has turned back, or has come clear, with whatever it carries, by 2.5 Å more than the covalent radii's sum and at least 4 Å, or by 0.8 Å less once it's over the whole slab and pulled by under 0.2 eV/Å. One that does neither in 1.6 ps or 700 steps, or that nears the slab's next image, counts as not leaving. One that is clear counts as leaving if it has energy to spare. That is its kinetic energy along the normal, less the binding that remains and the numerical drift of the total energy, of which a hot molecule, or one with atoms that weren't kicked, is charged only its rise's share. The binding comes from the slab and the fragment calculated apart, each neutral and as it stands. Kicks are tried until one that takes it off and one that doesn't lie within 6%. That assumes that a stronger kick never does less, which can fail where the atom runs into others or can take them with it. Where that seemed likely, a weaker kick was tried too.", "limits": "This is one site and one direction, and counts only the first flight. What leaves is taken to be neutral, and the electrons stay in their lowest state that was found. Their total spin is free to change, which a real flight may be too quick for, and would then cost more. There are no vibrations, which would spread the threshold, and no spin–orbit coupling, which would lower it for a heavy open-shell atom. It isn't the ion energy at which sputtering begins, since an ion passes on only part of its energy, and that has to be turned outwards.", "check_against_measurements": "Three thresholds in r²SCAN were checked against electron-beam damage. A threshold's largest part is the energy to free an atom, which was checked by 24 elements' cohesive energies, without zero-point or spin–orbit terms. In r²SCAN those are a mean of 0.36 eV (6%) off, and the differences between elements 0.51 eV (25%), of which 94% have the right sign. The three thresholds meet the marks that were set beforehand, but those differences miss theirs, of 20%, so a comparison between elemental solids is rough. Its bonds to other elements weren't checked.", "slab": "W₆₀Cl₁₂, over 85 Å². The slab was cut from the bulk crystal, with 5 atomic layers. The lowest 2 are held at the bulk's places. The modified layer is the lowest, in r²SCAN+rVV10 in our DFT code, of those that learned potentials proposed after 21,490 trial structures. A plasma leaves a layer that is less ordered, and often thicker. Its lattice is r²SCAN+rVV10's, from our DFT code. Its free atoms were relaxed in r²SCAN in VASP, to a largest force of 0.04 eV/Å.", "threshold_in_r²SCAN": {"eV": 4.52, "between_eV": [4.501, 4.749], "found": "where the spare energy vanishes, by interpolation", "the_Cl_leaves_just_above_it_as": "Cl", "ratio_to_the_frozen_removal_energy": 1.13}, "the_kicked_atoms": {"about": "In r²SCAN, before the kick. Bonds are judged by distance, up to 1.25 times the covalent radii's sum, but none is counted between a compound's cations, and only one for an H on a non-metal. Bader's charges scatter by about 0.1 e between like atoms.", "kicked_mass_Da": 35.5, "depth_of_the_Cl_under_the_highest_atom_Å": 0.0, "bonds_to_the_rest_Å": {"Cl–W": [2.27]}, "Bader_charges_e": {"the_kicked_Cl": -0.41, "mean_of_the_atoms_that_hold_it": {"W": 1.96}}, "the_slab's_moment_μB": 1.32}, "frozen_removal_energy": {"about": "The energy to take the kicked atoms far away with every atom frozen, theirs and the slab's, as single points on the r²SCAN structure. The slab and the free atoms are each neutral, and each the lowest that a few starting spins led to. The other methods start from r²SCAN's electronic states, and only rVV10 has long-range dispersion. Nothing relaxes, so it's more than a desorption energy.", "eV": {"r²SCAN": 4.0, "r²SCAN+rVV10": 4.1, "PBEsol": 4.46, "RPBE": 3.79}, "the_methods": "agree that it costs energy", "spread_eV": 0.67, "spread_%_of_r²SCAN's": 16.7, "moments_in_r²SCAN_μB": {"free Cl": 1, "the slab that is left": 2.11}, "note": "The slab that is left has 2.0 μB in PBEsol and 2.1 μB in RPBE."}, "trials_in_r²SCAN": [{"kick_eV": 4.501, "outcome": "Cl comes clear, but would fall back", "after_fs": 197, "steps_calculated": 56, "highest_rise_Å": 4.01, "kinetic_energy_along_the_normal_eV": 0.24, "binding_that_remains_eV": 0.27, "spare_eV": -0.02, "drift_of_the_total_energy_%_of_the_kick": -0.3}, {"kick_eV": 4.749, "outcome": "Cl leaves", "after_fs": 106, "steps_calculated": 38, "highest_rise_Å": 3.13, "kinetic_energy_along_the_normal_eV": 0.64, "binding_that_remains_eV": 0.45, "spare_eV": 0.19, "drift_of_the_total_energy_%_of_the_kick": 0.2}, {"kick_eV": 5.894, "outcome": "Cl leaves", "after_fs": 77, "steps_calculated": 36, "highest_rise_Å": 3.12, "kinetic_energy_along_the_normal_eV": 1.88, "binding_that_remains_eV": 0.4, "spare_eV": 1.48, "drift_of_the_total_energy_%_of_the_kick": 0.0}], "the_slowest_flight_that_left": {"about": "In r²SCAN, after the kick of 4.749 eV. The rise, the kinetic energy and the pull are along the normal, for the centre of mass of the kicked atoms with any ligands that hung on them, less any that have broken away. Their moment is that within the PAW spheres, which hold only part of it.", "columns": ["fs", "rise_Å", "kinetic_energy_eV", "the_cell's_potential_energy_eV", "pull_back_eV_per_Å", "moment_μB"], "rows": [[10.28, 0.51, 4.06, 0.68, 2.22, 0.01], [22.55, 1.04, 2.81, 1.8, 2.28, 0.07], [37.29, 1.55, 1.79, 2.65, 1.64, 0.21], [55.07, 2.05, 1.15, 3.15, 0.94, 0.32], [75.74, 2.52, 0.83, 3.3, 0.5, 0.41], [102.5, 3.05, 0.66, 3.29, 0.2, 0.46]], "hardest_pull_eV_per_Å": 2.41, "at_a_rise_of_Å": 0.77, "as_Cl_comes_clear": {"angle_from_the_normal_deg": 34, "kinetic_energy_of_its_sideways_motion_eV": 0.28, "kinetic_energy_of_the_slab_eV": 0.56, "largest_move_of_an_atom_of_the_slab_Å": 0.54}}, "least_energy_of_a_particle_that_could_give_the_kick": {"about": "By the kinematics of one elastic head-on collision, from the r²SCAN threshold. They hold only for one direct hit from behind the atom, as by an electron that has crossed a thin foil, and aren't thresholds for a plasma's ions.", "an_ion_eV": {"He": 12.4, "Ne": 4.89, "Ar": 4.54, "Kr": 5.41, "Xe": 6.75}, "an_electron_keV": 68.5}, "tests_of_the_method": {"The frozen removal energy in r²SCAN on a shifted 4×4 mesh": {"eV": 4.0, "difference_eV": 0.0, "difference_%": 0.1}}, "structure": {"about": "In Å, with atoms counted from 0.", "cell": [[10.485, 0.0, 0.0], [-3.813, 8.088, 0.0], [0.0, 0.0, 28.7]], "symbols": ["W", "W", "W", "W", "W", "W", "W", "W", "W", "W", "W", "W", "W", "W", "W", "W", "W", "W", "W", "W", "W", "W", "W", "W", "W", "W", "W", "W", "W", "W", "W", "W", "W", "W", "W", "W", "W", "W", "W", "W", "W", "W", "W", "W", "W", "W", "W", "W", "W", "W", "W", "W", "W", "W", "W", "W", "W", "W", "W", "W", "Cl", "Cl", "Cl", "Cl", "Cl", "Cl", "Cl", "Cl", "Cl", "Cl", "Cl", "Cl"], "positions": [[-0.477, 4.718, 2.0], [0.0, 7.414, 2.0], [1.43, 0.674, 2.0], [1.906, 3.37, 2.0], [2.383, 6.066, 2.0], [4.289, 2.022, 2.0], [4.766, 4.718, 2.0], [5.242, 7.414, 2.0], [6.672, 0.674, 2.0], [7.149, 3.37, 2.0], [-2.86, 6.066, 2.0], [-0.953, 2.022, 2.0], [0.953, 5.392, 4.235], [5.242, 0.0, 4.235], [2.86, 1.348, 4.235], [3.336, 4.044, 4.235], [3.813, 6.74, 4.235], [5.719, 2.696, 4.235], [6.196, 5.392, 4.235], [0.0, 0.0, 4.235], [8.102, 1.348, 4.235], [-1.906, 4.044, 4.235], [-1.43, 6.74, 4.235], [0.477, 2.696, 4.235], [2.382, 6.066, 6.451], [6.677, 0.67, 6.474], [4.299, 2.028, 6.472], [4.765, 4.73, 6.472], [5.245, 7.413, 6.485], [7.148, 3.372, 6.48], [-2.869, 6.071, 6.479], [1.433, 0.675, 6.455], [-0.956, 2.006, 6.467], [-0.484, 4.703, 6.483], [0.001, 7.409, 6.453], [1.907, 3.37, 6.465], [3.836, 6.742, 8.72], [8.079, 1.375, 8.723], [5.707, 2.701, 8.711], [6.213, 5.36, 8.745], [-0.006, 0.004, 8.726], [-1.878, 4.035, 8.688], [-1.429, 6.733, 8.686], [2.844, 1.308, 8.643], [0.488, 2.684, 8.704], [0.968, 5.416, 8.672], [5.23, -0.005, 8.666], [3.36, 4.048, 8.682], [5.276, 7.469, 10.853], [-0.955, 2.006, 10.956], [2.682, -0.11, 15.241], [-2.869, 5.963, 10.811], [1.459, 0.594, 10.878], [-0.412, 4.809, 10.861], [0.028, 7.403, 10.941], [4.237, 1.998, 10.785], [1.915, 3.276, 10.761], [2.394, 6.136, 10.808], [6.664, 0.656, 10.826], [4.593, 4.678, 11.07], [3.1, 5.362, 13.023], [8.221, 0.775, 12.791], [-2.33, 3.891, 12.122], [6.042, 6.031, 12.699], [5.363, 2.81, 12.697], [4.284, -0.488, 13.37], [3.235, 2.112, 15.172], [1.139, 0.467, 13.365], [2.066, -2.301, 14.876], [1.014, 0.195, 16.756], [0.511, 3.479, 12.763], [4.283, -0.616, 16.761]], "held_atoms": [0, 1, 2, 3, 4, 5, 6, 7, 8, 9, 10, 11, 12, 13, 14, 15, 16, 17, 18, 19, 20, 21, 22, 23], "kicked_atoms": [71], "direction_of_the_kick": [0, 0, 1], "moves_of_over_0.2_Å_by_the_end_of_the_trial_at_4.749_eV": {"Cl 66": [0.42, -0.15, 0.3], "Cl 67": [0.22, -0.08, 0.19], "Cl 68": [0.41, -0.1, 0.29], "Cl 71": [-0.98, 0.3, 3.13]}}, "run_times": ["r²SCAN relaxation in VASP, 2 runs (72 atoms): 2,311 to 4,782 s each on 32 vCPUs (AMD EPYC).", "single point in VASP (r²SCAN), 7 runs (71 to 72 atoms): 831 to 6,641 s each on 32 vCPUs (AMD EPYC, Intel Xeon).", "single points of a free atom or molecule in VASP, in several spin states (r²SCAN) (1 atoms): 31 s on 16 vCPUs (AMD EPYC).", "a leg of a r²SCAN trajectory in VASP, 10 runs (72 atoms): 3,465 to 10,438 s each on 32 vCPUs (AMD EPYC, Intel Xeon).", "single points in VASP (r²SCAN, r²SCAN+rVV10, PBEsol, RPBE), 2 runs (71 to 72 atoms): 1,534 to 3,719 s each on 32 vCPUs (AMD EPYC).", "single points of a free atom or molecule in VASP, in several spin states (r²SCAN, r²SCAN+rVV10, PBEsol, RPBE) (1 atoms): 41 s on 16 vCPUs (AMD EPYC).", "r²SCAN single point in VASP, with Bader's charges by critic2 (72 atoms): 890 s on 32 vCPUs (AMD EPYC)."]}